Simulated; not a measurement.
{"formula": "NiCu2Au", "space_group": "I4/mmm", "property": "Mössbauer parameters", "of": {"nucleus": "197Au"}, "method": {"name": "r²SCAN", "program": "dft", "known_error": "Those of linear gold(I) were 11 to 38% too small, and those of square-planar gold(III) up to 1.9 mm/s off, most of all where the measured one is near zero."}, "notes": ["Spin–orbit coupling is left out, which can move the gradients at and beside Au. In our tests it moved some heavy elements' by next to nothing, and Bi's in Bi₂Se₃ by over half.", "The line was fitted to shifts from −1.47 to +2.45 mm/s, so one outside that range may be further off."], "structure": {"cell": {"a": 3.736, "c": 7.28}, "sites": [["Ni", "2a", 0, 0, 0], ["Cu", "4d", 0, 0.5, 0.25], ["Au", "2b", 0, 0, 0.5]], "relaxed_in": "r²SCAN", "starting_structure": "a calculated one from the Alexandria database"}, "values": {"sites": {"Au": {"isomer_shift_mm_per_s": null, "quadrupole_splitting_mm_per_s": 0.58, "Vzz_1e21_V_per_m2": 5.48, "asymmetry": 0, "Vzz_axis": "along c"}}}, "ground_state": {"method": "r²SCAN", "program": "dft", "energy_above_hull_meV_per_atom": 55, "magnetic_order": "none"}, "notes_on_the_results": {"notes": ["The parameters are for atoms at rest. Velocities are for the γ ray of 77.3 keV. The splitting has the sign of eQVzz, for the ground level's tabulated quadrupole moment Q of +547 mb (Stone, IAEA, INDC(NDS)-0833, 2021).", "At Au the isomer shift comes out as +2.89 mm/s.", "By Löwdin's projections in the DFT code, Au's d orbitals hold 9.72 electrons, and dxy + dx²−y² − (dxz + dyz)/2 − dz² is −0.01, with z along the axis of Vzz. These counts move charge from anions to cations, so they compare only between sites with like neighbours, and to about 0.03 electron. A positive imbalance makes Vzz more positive, but uneven p orbitals, which aren't counted, often outweigh it.", "The isomer shift is against a source in Pt, from the density at the nucleus by a straight line that is fitted to the measured shifts of 12 sites. It misses those by nearly a fifth of their range, so the shift isn't given as a value."]}, "run_times": {"this_property": ["r²SCAN single point with electric field gradients (4 atoms, 21,296 k-points): 1.9 min on 4 vCPUs (Intel Xeon).", "r²SCAN single point with electric field gradients on a coarser k-mesh as a check (4 atoms, 7,776 k-points): 78 s on 4 vCPUs (Intel Xeon).", "r²SCAN single point (4 atoms, 4,500 k-points): 35 s on 4 vCPUs (AMD EPYC).", "Together these used 15 vCPU-minutes."]}}